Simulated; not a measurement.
{"series": "O_Se in monolayer WSe₂", "what_changes": "the biaxial strain", "about": "These values are gathered from the members' own records, and the series may have further members that aren't given here. A pair of members is compared in the methods that have both. The methods disagree on it if two put it in opposite orders, each by more than any stated margin, and it's otherwise too close to tell if one is within that margin. Signs are counted likewise. A percentage is null where the mean size is within the margin. Agreement between methods doesn't show that they're right.", "quantities": [{"quantity": "the neutral defect's formation energy, with every element from its own phase, in eV", "methods_and_checks": ["Plane-wave DFT, of single defects or pairs in free-standing monolayers, in cells of 72 to 252 sites at Γ, with no spin–orbit coupling. Each charge's lowest shape and spin was searched for, and charged cells are corrected to a lone defect. HSE06, r²SCAN+rVV10 and rev-vdW-DF2 are relaxed on their own lattices. The screened hybrid, whose exact exchange follows the sheet's screening, is a single point on HSE06's structure. X_Y is X on a site of Y, v a vacancy, ad an adatom and i an interstitial. The levels missed their lab check, by about 15% of the gap against 12 that were measured on substrates, and ordered those no better than chance. HSE06's type of doping was right in 24 of 26 cases. No formation energy was checked against a measurement."], "members": [{"member": "-2%", "HSE06": -1.71, "r²SCAN+rVV10": -2.11, "rev-vdW-DF2": -2.16}, {"member": "0%", "HSE06": -1.36, "r²SCAN+rVV10": -1.76, "rev-vdW-DF2": -1.84}, {"member": "+2%", "HSE06": -1.03, "r²SCAN+rVV10": -1.43, "rev-vdW-DF2": -1.54}, {"member": "+4%", "HSE06": -0.72, "r²SCAN+rVV10": -1.11, "rev-vdW-DF2": -1.25}], "agreement": {"margin": 0.1, "all methods": {"on_each_member's_sign": {"agree": 4, "disagree": 0}, "on_each_pair's_order": {"agree": 6, "disagree": 0}}, "r²SCAN+rVV10 against HSE06": {"on_each_member's_sign": {"agree": 4, "disagree": 0}, "on_each_pair's_order": {"agree": 6, "disagree": 0}, "mean_difference": -0.397, "mean_absolute_difference_as_percent_of_the_mean_size": 33.0, "mean_absolute_difference_in_changes_between_members_as_percent_of_their_mean_size": 0.9}, "rev-vdW-DF2 against HSE06": {"on_each_member's_sign": {"agree": 4, "disagree": 0}, "on_each_pair's_order": {"agree": 6, "disagree": 0}, "mean_difference": -0.493, "mean_absolute_difference_as_percent_of_the_mean_size": 40.9, "mean_absolute_difference_in_changes_between_members_as_percent_of_their_mean_size": 8.2}}}]}